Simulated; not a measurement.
{"formula": "TiMoRh6", "space_group": "P4/mmm", "property": "orbital make-up of the electronic states", "method": {"name": "r²SCAN, with Löwdin's projections of the states", "program": "our DFT code", "known_error": "In our tests on 61 crystals, our DFT code and VASP agreed within 0.05 eV on a centre and 1 point on a share nine times in ten, but another choice of orbitals often changes a share by 10 to 60% of itself, and typically moves a centre by 0.1 eV, or by 0.3 for an early metal's d and 0.7 for a metal's p."}, "notes": ["Our DFT code projects the states on free atoms' orbitals, made orthogonal by Löwdin's method, and our own script averages over energy, so counts and shares are approximate.", "A shell's centre is the mean energy of the middle 80% of its filled states, over all its element's atoms, and its marks are the means around their 10% and 90% points. Its count includes its share of the bonds, so a formally empty shell has one too.", "Energies are from the Fermi level, and states are counted down to −12 eV, or −17 for Ti 3d and Mo 4d. A shell may have gaps between its marks, so its centre is a mean and needn't be a level. Weight in a distant band can pull a mark far out, and the centre too.", "Densities of states are of both spins, and are converged to about 5%, except beside narrow peaks and in dips. Those at the Fermi level are averaged over about 0.1 eV, so beside a steep edge they take in its tail.", "The rest of the states lies in shells that aren't named, such as most elements' outer s, or in no orbital, as between the atoms. Most metals' empty p shells aren't projected on, so their neighbours' counts and shares take in part of that weight."], "structure": {"cell": {"a": 5.404, "c": 3.828}, "sites": [["Ti", "1a", 0, 0, 0], ["Mo", "1c", 0.5, 0.5, 0], ["Rh", "2f", 0, 0.5, 0], ["Rh", "4k", 0.252, 0.252, 0.5]], "relaxed_in": "r²SCAN", "starting_structure": "a calculated one from the Alexandria database"}, "values": {"filled_shells": {"Ti 3d": {"electrons_per_atom": 2.7, "centre_eV": -2.59, "lower_mark_eV": -5.1, "upper_mark_eV": -0.6}, "Mo 4d": {"electrons_per_atom": 5.0, "centre_eV": -3.39, "lower_mark_eV": -5.6, "upper_mark_eV": -0.9}, "Rh 4d": {"electrons_per_atom": 8.2, "centre_eV": -3.13, "lower_mark_eV": -5.3, "upper_mark_eV": -1.0}}, "states_at_the_fermi_level_per_eV_per_atom": 0.5, "mean_states_per_eV_per_atom_in_ranges_from_the_fermi_level": {"−1.5 to 0 eV": 1.01, "−0.3 to 0 eV": 0.55, "0 to 0.3 eV": 0.53, "0 to 1.5 eV": 1.0}, "shares_at_the_fermi_level_percent": {"Rh 4d": 73, "Mo 4d": 9, "Ti 3d": 7, "the rest": 11}, "states_at_the_fermi_level_per_eV_per_atom_of_its_element": {"Ti 3d": 0.29, "Mo 4d": 0.35, "Rh 4d": 0.48}}, "ground_state": {"method": "r²SCAN", "program": "our DFT code", "energy_above_hull_meV_per_atom": 0, "magnetic_order": "none"}, "notes_on_the_results": {"notes": ["Within 1.5 eV of the Fermi level the density of states, per eV and atom and averaged over about 0.1 eV, is highest (1.68) at the lower end of that range. Within 1.5 eV of the Fermi level it is lowest (0.49) at +0.10 eV."]}, "run_times": {"this_property": ["Our DFT code, r²SCAN single point with density of states (8 atoms, 441 k-points, 2,448-point k-mesh for the density of states): 40 s on 4 vCPUs (Intel Xeon)."]}}